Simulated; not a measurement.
{"formula": "Pb2HgSnBr8", "space_group": "P2/m", "property": "Mössbauer parameters", "of": {"nucleus": "119Sn"}, "method": {"name": "r²SCAN+rVV10", "program": "dft", "known_error": "In our tests its isomer shifts missed 27 measured ones by 0.12 mm/s on average, and its splittings were typically a quarter off, and too large for tin(II)."}, "notes": ["The parameters are for atoms at rest. Velocities are for the γ ray of 23.87 keV. The splitting has the sign of eQVzz, for the excited level's tabulated quadrupole moment Q of −132 mb (Stone, IAEA, INDC(NDS)-0833, 2021).", "The isomer shift is against CaSnO₃ or SnO₂, from the density at the nucleus by a straight line that is fitted to the measured shifts of 27 sites. How well it ranks similar crystals hasn't been tested.", "Spin–orbit coupling is left out, which can move the gradients at and beside Pb, Hg and Sn. In our tests it moved some heavy elements' by next to nothing, and Bi's in Bi₂Se₃ by over half."], "caution": "The crystal's structure or ground state is in some doubt; see the notes after the results.", "structure": {"cell": {"a": 6.669, "b": 8.703, "c": 7.036, "beta": 90.3}, "sites": [["Pb", "2i", 0, 0.243, 0], ["Hg", "1g", 0.5, 0, 0.5], ["Sn", "1h", 0.5, 0.5, 0.5], ["Br", "2m", 0.2698, 0, 0.8403], ["Br", "2n", 0.2566, 0.5, 0.8487], ["Br", "4o", 0.2554, 0.2366, 0.358]], "relaxed_in": "r²SCAN+rVV10", "starting_structure": "a calculated one from the Alexandria database"}, "values": {"sites": {"Sn": {"isomer_shift_mm_per_s": 4.22, "quadrupole_splitting_mm_per_s": -0.22, "Vzz_1e21_V_per_m2": 2.52, "asymmetry": 0.69, "Vzz_axis": "at 85° to its shortest bond (to Br)"}}}, "ground_state": {"method": "r²SCAN+rVV10", "program": "dft", "energy_above_hull_meV_per_atom": 60, "magnetic_order": "none"}, "notes_on_the_results": {"notes": ["By Löwdin's projections, Sn's valence shell holds 1.96 s and 1.43 p electrons, of which the p orbital along the axis of Vzz holds 0.45 electrons, and the two across it 0.49 each on average. These counts move charge from anions to cations, so they compare only between sites with like neighbours, and to about 0.03 electron. In our tests an imbalance of under 0.2 electron followed the gradient poorly. In a few test crystals an s electron was worth about +3.6 mm/s of shift, and a p electron −0.4.", "The remaining notes are on the crystal's structure and ground state.", "The crystal's relaxation began in space group P-1 with 12 atoms in the primitive cell, and ended within 0.03 Å of the higher symmetry of space group P2/m.", "Spin–orbit coupling narrows the gap in r²SCAN+rVV10 little, if at all. In our tests on such compounds of Pb, Bi or Po, that gap was typically 20 to 30% narrower than HSE06's, which may itself be too wide."]}, "run_times": {"this_property": ["r²SCAN+rVV10 single point with electric field gradients (12 atoms, 96 k-points): 17 s on 16 vCPUs (Intel Xeon).", "r²SCAN+rVV10 single point (12 atoms, 96 k-points): 20 s on 16 vCPUs (Intel Xeon).", "Together these used 9.9 vCPU-minutes."]}}